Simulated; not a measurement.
{"formula": "Y4Mg3In", "space_group": "R-3m", "property": "orbital make-up of the electronic states", "method": {"name": "r²SCAN, with Löwdin's projections of the states", "program": "our DFT code", "known_error": "In our tests on 61 crystals, our DFT code and VASP agreed within 0.05 eV on a centre and 1 point on a share nine times in ten, but another choice of orbitals often changes a share by 10 to 60% of itself, and typically moves a centre by 0.1 eV, or by 0.3 for an early metal's d and 0.7 for a metal's p."}, "notes": ["Our DFT code projects the states on free atoms' orbitals, made orthogonal by Löwdin's method, and our own script averages over energy, so counts and shares are approximate.", "A shell's centre is the mean energy of the middle 80% of its filled states, over all its element's atoms, and its marks are the means around their 10% and 90% points. Its count includes its share of the bonds, so a formally empty shell has one too.", "Energies are from the Fermi level, and states are counted down to −17 eV. A shell may have gaps between its marks, so its centre is a mean and needn't be a level. Weight in a distant band can pull a mark far out, and the centre too.", "Densities of states are of both spins, and are converged to about 5%, except beside narrow peaks and in dips. Those at the Fermi level are averaged over about 0.1 eV, so beside a steep edge they take in its tail.", "The rest of the states lies in shells that aren't named, such as most elements' outer s, or in no orbital, as between the atoms. Most metals' empty p shells aren't projected on, so their neighbours' counts and shares take in part of that weight.", "The d shell of Y is wide enough to take in part of the neighbours' states, so its weight in the filled states and at the Fermi level can be too high.", "These states are calculated without spin–orbit coupling, which would split In 5p."], "structure": {"cell": {"a": 5.357, "c": 26.298}, "sites": [["Y", "6c", 0, 0, 0.1257], ["Y", "6c", 0, 0, 0.3759], ["Mg", "3a", 0, 0, 0], ["Mg", "6c", 0, 0, 0.2532], ["In", "3b", 0, 0, 0.5]], "relaxed_in": "r²SCAN", "starting_structure": "a calculated one from the Alexandria database"}, "values": {"filled_shells": {"Y 4d": {"electrons_per_atom": 2.3, "centre_eV": -1.21, "lower_mark_eV": -3.3, "upper_mark_eV": -0.1}, "In 5s": {"electrons_per_atom": 1.2, "centre_eV": -5.71, "lower_mark_eV": -6.5, "upper_mark_eV": -3.5}, "In 5p": {"electrons_per_atom": 2.9, "centre_eV": -1.79, "lower_mark_eV": -3.6, "upper_mark_eV": -0.5}}, "states_at_the_fermi_level_per_eV_per_atom": 0.92, "mean_states_per_eV_per_atom_in_ranges_from_the_fermi_level": {"−1.5 to 0 eV": 0.8, "−0.3 to 0 eV": 1.02, "0 to 0.3 eV": 0.7, "0 to 1.5 eV": 0.77}, "shares_at_the_fermi_level_percent": {"Y 4d": 81, "In 5p": 4, "the rest": 15}, "states_at_the_fermi_level_per_eV_per_atom_of_its_element": {"Y 4d": 1.49, "In 5s": 0.005, "In 5p": 0.3}}, "ground_state": {"method": "r²SCAN", "program": "our DFT code", "energy_above_hull_meV_per_atom": 0, "magnetic_order": "none"}, "notes_on_the_results": {"notes": ["Within 1.5 eV of the Fermi level the density of states, per eV and atom and averaged over about 0.1 eV, is highest (1.19) at +1.20 eV. Within 1.5 eV of the Fermi level it is lowest (0.46) at +0.75 eV."]}, "run_times": {"this_property": ["Our DFT code, r²SCAN single point with density of states (8 atoms, 8×8×8 k-mesh, 15×15×15 k-mesh for the density of states): 24 s on 16 vCPUs (AMD EPYC)."]}}